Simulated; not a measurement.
{"formula": "CuP3O9", "space_group": "Cc", "property": "magnetic ground state among collinear orders", "method": {"name": "r²SCAN", "program": "dft", "known_error": "On insulators without a U in our tests, it told rightly whether a magnet has a net moment or is an antiferromagnet in 124 of 135, missed measured ordered moments by 0.4 μB on average, and gave an order to 9 of 22 that really have none. Its competing phases and elements may have used one too. Put on one zero, their energies agreed within 0.13 meV per atom in nine of ten, but about one magnetic run in fifty ended in another state."}, "notes": ["The moments are spins alone, and a site's is that within a sphere whose radius is about 0.4 of its atom's shortest bond.", "A label such as O1 counts that element's sites, in the structure's order."], "caution": "Some of these results are doubtful; see the notes after them.", "values": {"magnetic_order": "ferromagnetic", "kind_of_order_is_decided_in_this_method": false, "net_moment_μB_per_formula_unit": 2.0, "magnetisation_T": 0.15, "site_moments_μB": {"Cu": 1.14, "O1": 0.11, "O2": 0.12, "O3": 0.1, "O7": 0.09, "O8": 0.12, "O9": 0.1}, "list_of_orders": [{"order": "spins opposed in all of the Cu–Cu pairs at 5.23 Å, none at 5.56 Å and all at 7.20 Å", "energy_meV_per_magnetic_atom": -0.2}, {"order": "parallel spins", "energy_meV_per_magnetic_atom": 0}, {"order": "spins opposed in half of the Cu–Cu pairs at 5.23 Å, all at 5.56 Å and half at 7.20 Å", "energy_meV_per_magnetic_atom": 1.0}, {"order": "spins opposed in none of the Cu–Cu pairs at 5.23 Å, half at 5.56 Å and half at 7.20 Å", "energy_meV_per_magnetic_atom": 1.2}]}, "structure": {"cell": {"a": 12.91, "b": 6.388, "c": 9.269, "beta": 126.81}, "sites": [["Cu", "4a", 0, 0.2398, 0], ["P", "4a", 0.1345, 0.1022, 0.8203], ["P", "4a", 0.2435, 0.4534, 0.7368], ["P", "4a", 0.3646, 0.086, 0.6791], ["O", "4a", 0.0211, 0.1115, 0.8257], ["O", "4a", 0.1211, 0.038, 0.1813], ["O", "4a", 0.1546, 0.4017, 0.0852], ["O", "4a", 0.1629, 0.3303, 0.7866], ["O", "4a", 0.2659, 0.0539, 0.01], ["O", "4a", 0.2802, 0.2855, 0.6477], ["O", "4a", 0.3584, 0.4602, 0.4103], ["O", "4a", 0.3975, 0.0235, 0.3444], ["O", "4a", 0.4754, 0.1461, 0.6769]], "relaxed_in": "r²SCAN", "starting_structure": "a calculated one from the Alexandria database"}, "ground_state": {"method": "r²SCAN", "program": "dft", "energy_above_hull_meV_per_atom": 20}, "notes_on_the_results": {"notes": ["By their coarse meshes of k-points, the list's energies can be several meV off.", "The magnetic order is undecided, since the lowest states are too close to rank with confidence. One of them has opposed spins and no net moment, and the values are for another.", "No state is clearly lower than this one, of those found from 11 collinear starts. The list's distances and energies, per Cu, are from rougher runs with fewer k-points, on the structure relaxed from parallel spins. With the full k-points, and relaxed only where that promised a gain, the best other state lies 0.2 meV per Cu lower. That is so slight that parallel spins are shown by convention. The gap depends on the order: in r²SCAN and on the same k-points, another state, with opposed spins and no net moment, has a gap that is 0.15 eV wider. The list leaves out further states, from +3.3 up.", "Without a U, the gap in r²SCAN of a compound with moments on an open d shell can be several times too narrow."]}}